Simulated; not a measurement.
{"formula": "NiZn4", "space_group": "I4/m", "property": "Bader charges", "method": {"name": "r²SCAN, with Bader's analysis of the density", "program": "our DFT code", "known_error": "In our tests on over 100 crystals, our DFT code's and VASP's mean charges of an element differed by 0.01 e in the median, and by about 0.3 e at most, in perchlorates, where our DFT code's match a calculation with all the electrons."}, "notes": ["A Bader charge is not an oxidation state: in a salt it's usually smaller, and in an alloy it also counts how the atoms share the space.", "Our own script averages the atoms' charges, and gives any maximum of the density on a bond between two like atoms of a non-metal or metalloid to those atoms.", "Electrons between the atoms, as in an electride, count as an atom's unless the density has a maximum there."], "values": {"mean_charges_e": {"Ni": -0.33, "Zn": 0.08}, "mean_basin_volumes_Å3": {"Ni": 13.2, "Zn": 12.8}}, "structure": {"cell": {"a": 5.941, "c": 3.637}, "sites": [["Ni", "2a", 0, 0, 0], ["Zn", "8h", 0.2078, 0.3981, 0]], "relaxed_in": "r²SCAN", "starting_structure": "a calculated one from the Alexandria database"}, "ground_state": {"method": "r²SCAN", "program": "our DFT code", "energy_above_hull_meV_per_atom": 49, "magnetic_order": "none"}, "notes_on_the_results": {"notes": ["The remaining notes are on the crystal's structure and ground state.", "The crystal's relaxation began in space group C2/m with 5 atoms in the primitive cell, and ended within 0.03 Å of the higher symmetry of space group I4/m."]}, "run_times": {"this_property": ["Our DFT code, r²SCAN single point with Bader charges (5 atoms, 1,296 k-points): 24 s on 4 vCPUs (Intel Xeon)."]}}